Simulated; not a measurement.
{"formula": "ZnCr2S4", "space_group": "Fd-3m", "property": "relaxed structure and ground state", "method": {"name": "AM05", "program": "VASP 6.6.1", "in_general": "The crystal is relaxed with density functional theory in VASP, a plane-wave PAW code, using AM05, a GGA functional, with spin. DFT starts from a learned potential's guess (PET-MAD or PET-OMat) where that lies near the starting structure, and from the starting structure too where the guess goes far. A few collinear magnetic orders are tried wherever a moment survives, and the relaxation keeps the starting symmetry unless such an order lowers it. All this is at 0 K, for perfectly ordered crystals, without zero-point energy, spin–orbit coupling, a Hubbard U or long-range dispersion forces. VASP gives the energies, forces and stresses, and our own optimiser moves the atoms and the cell, with the stress corrected for the finite cutoff."}, "structure": {"origin_choice": 2, "cell": {"a": 9.861}, "sites": [["Zn", "8a", 0.125, 0.125, 0.125], ["Cr", "16d", 0.5, 0.5, 0.5], ["S", "32e", 0.2601, 0.2601, 0.2601]], "relaxed_in": "AM05", "starting_structure": "a measured one from the Crystallography Open Database", "before_relaxation": {"space_group": "Fd-3m", "origin_choice": 2, "cell": {"a": 9.974}, "sites": [["Zn", "8a", 0.125, 0.125, 0.125], ["Cr", "16d", 0.5, 0.5, 0.5], ["S", "32e", 0.2596, 0.2596, 0.2596]]}}, "values": {"volume_Å3_per_atom": 17.12, "density_g_per_cm3": 4.12, "band_gap_eV": 0.47, "least_direct_gap_eV": 0.57, "magnetic_order": "antiferromagnetic", "net_spin_moment_μB_per_formula_unit": 0.0, "largest_atomic_spin_moment_μB": 2.54}, "measured": ["Measured at an unlisted temperature: a = 9.974 Å (Wittlinger et al., Physics and Chemistry of Minerals, 1997; COD 9006521). The relaxed volume is 3.4% smaller. In the measured cell, the relaxed fractional coordinates put every atom within 0.01 Å of its measured place."], "notes_on_the_results": {"notes": ["Relaxed ZnCr₂S₄: space group Fd-3m, 14 atoms in the primitive cell, 17.12 Å³ per atom, 4.12 g/cm³", "Neighbours: Zn has 4 S at 2.31 Å [ZnS₄ tetrahedron]. Cr has 6 S at 2.37 Å [CrS₆ octahedron, angles 85 to 95°]. S has 1 Zn at 2.31 Å and 3 Cr at 2.37 Å. The shortest Cr–Cr distance is 3.49 Å.", "Elemental S couldn't be calculated in AM05, so there is no formation energy.", "Magnetism: antiferromagnetic, with no net moment. Spins are opposed in 1/3 of the Cr–Cr pairs at 3.49 Å. The spins form (100) layers 2.5 Å apart, two up and two down. The moments within atomic spheres, whose radii are about 0.4 of each atom's shortest bond and so grow with it, are Cr ±2.54; S ±0.06 and 0.00 μB.", "This is the lowest state found from six collinear starts. On the structure relaxed from parallel spins, rougher runs with fewer k-points give the states these energies in meV per Cr, by the share of Cr–Cr pairs that are opposed: this order (1/3 at 3.50 Å and 2/3 at 6.06 Å), −13.4; 2/3 at 3.50 Å and 1/3 at 6.06 Å, −2.0; parallel, 0; half at 3.50 Å and half at 6.06 Å, +10.6. With each relaxed and with the full k-points, this state lies 22 meV per Cr below parallel spins. The list leaves out further states, from +14.4 up. In the list, the state at 0 is a metal.", "This order strains the crystal by up to 0.3% and shifts atoms by up to 0.03 Å, which is averaged out in the structure above.", "Band gap (AM05): 0.47 eV, indirect. The least direct gap is 0.57 eV. That is in the zone of the magnetic cell, which is twice as large as the crystal's primitive cell and folds its bands."]}, "run_times": {"this_calculation": ["VASP, AM05 single point, 7 runs (14 atoms): from 28 s (5×5×5 k-mesh, light settings) to 3.2 min (6×6×6 k-mesh, spin-polarised) on 16 vCPUs, summing to 11 min.", "VASP, AM05 single point, 4 runs (28 atoms, spin-polarised): from 2.3 min to 6.6 min (both of those: 64 k-points, light settings) on 32 vCPUs, summing to 17 min.", "The learned potential PET-OMat, finite-difference Hessian to precondition DFT's relaxation, 2 runs: 11 s (28 atoms) and 13 s (14 atoms) on 4 vCPUs (AMD EPYC).", "VASP, AM05 relaxation (14 atoms, 5×5×5 k-mesh, spin-polarised, 3 steps): 3.7 min on 16 vCPUs (AMD EPYC).", "VASP, AM05 relaxation (28 atoms, 36 k-points, spin-polarised, 4 steps): 15 min on 32 vCPUs (AMD EPYC).", "VASP, AM05 single point with band energies (28 atoms, 75 k-points, bands at 46 k-points, spin-polarised): 14 min on 32 vCPUs (Intel Xeon).", "Together these used 28 vCPU-hours."]}}